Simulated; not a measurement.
{"formula": "Ca3Cr2Si3O12", "space_group": "Ia-3d", "property": "the elastic constants, and the bulk, shear and Young's moduli", "method": {"name": "small strains, starting from the crystal as relaxed in LDA", "program": "our DFT code", "run_in": "LDA", "as_run": ["Our DFT code strained the relaxed crystal, in LDA."], "in_general": "The cell is strained slightly along each independent direction, its atoms are relaxed, and the elastic constants are read from the stresses, in the ground state's own method and magnetic order. The moduli are Hill's means for a dense polycrystal at 0 K. They say how a perfect crystal gives at first, and nothing of when it yields or breaks. Our DFT code, VASP or ABINIT gives the forces and stresses, and our own scripts fit the constants to them. Outside our DFT code they also relax the atoms, and they correct VASP's stress for its cutoff."}, "notes": ["Our DFT code strained the relaxed crystal, in LDA."], "structure": {"cell": {"a": 11.836}, "sites": [["Ca", "24c", 0.125, 0, 0.25], ["Cr", "16a", 0, 0, 0], ["Si", "24d", 0.375, 0, 0.25], ["O", "96h", 0.0385, 0.0487, 0.6536]], "relaxed_in": "LDA", "starting_structure": "a measured one from the Crystallography Open Database"}, "values": {"bulk_modulus_in_GPa": 171, "shear_modulus_in_GPa": 94, "Young's_modulus_in_GPa": 238}, "notes_on_the_results": {"notes": ["Elastic constants in GPa (atoms relaxed under strains of about 1%): C₁₁ = 319, C₁₂ = 96.7, C₄₄ = 83.8.", "A polycrystal, by Hill's mean: bulk modulus 171 GPa, shear modulus 93.8 GPa, Young's modulus 238 GPa, Poisson's ratio 0.27."]}, "run_times": {"this_calculation": ["Our DFT code, LDA relaxation in a fixed cell for the elastic constants, 3 runs (80 atoms, 3×3×3 k-mesh, spin-polarised): from 32 s (4 steps) to 95 s (5 steps) on 16 vCPUs (AMD EPYC), summing to 3.4 min."]}}